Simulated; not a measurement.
{"formula": "Y5PdZn4", "space_group": "P4/mmm", "property": "Bader charges", "method": {"name": "r²SCAN, with Bader's analysis of the density", "program": "our DFT code", "known_error": "In our tests on over 100 crystals, our DFT code's and VASP's mean charges of an element differed by 0.01 e in the median, and by about 0.3 e at most, in perchlorates, where our DFT code's match a calculation with all the electrons."}, "notes": ["Sites are numbered by element in the order of the structure's list, and are given only where an element's atoms differ by 0.05 e or more.", "A Bader charge is not an oxidation state: in a salt it's usually smaller, and in an alloy it also counts how the atoms share the space.", "Our own script averages the atoms' charges, and gives any maximum of the density on a bond between two like atoms of a non-metal or metalloid to those atoms.", "Electrons between the atoms, as in an electride, count as an atom's unless the density has a maximum there."], "structure": {"cell": {"a": 3.558, "c": 17.672}, "sites": [["Y", "1a", 0, 0, 0], ["Y", "2g", 0, 0, 0.2019], ["Y", "2g", 0, 0, 0.4035], ["Pd", "1d", 0.5, 0.5, 0.5], ["Zn", "2h", 0.5, 0.5, 0.1018], ["Zn", "2h", 0.5, 0.5, 0.3008]], "relaxed_in": "r²SCAN", "starting_structure": "a calculated one from the Alexandria database"}, "values": {"mean_charges_e": {"Y": 1.51, "Pd": -1.78, "Zn": -1.45}, "charges_of_unlike_sites_e": {"Y1": 1.48, "Y2": 1.47, "Y3": 1.57, "Zn1": -1.48, "Zn2": -1.41}, "mean_basin_volumes_Å3": {"Y": 17.2, "Pd": 28.7, "Zn": 27.3}}, "ground_state": {"method": "r²SCAN", "program": "our DFT code", "energy_above_hull_meV_per_atom": 2, "magnetic_order": "none"}, "run_times": {"this_property": ["Our DFT code, r²SCAN single point with Bader charges (10 atoms, 392 k-points): 30 s on 4 vCPUs (AMD EPYC)."]}}